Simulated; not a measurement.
{"formula": "Fe3Rh4Si", "space_group": "I4/mmm", "property": "electric field gradients and quadrupole couplings", "method": {"name": "r²SCAN", "program": "dft", "known_error": "In our tests on 74 crystals, none a known magnet or with a U, 83 quadrupole couplings lay typically 10% from the measured ones, but small ones can be far off, and in four salts with nearly degenerate d orbitals Fe's Mössbauer splittings were mostly 1.6 to 3 times too large."}, "notes": ["The gradients are for atoms at rest. Vzz is the tensor's principal value of largest size. A site's number counts its element's sites in the structure's order.", "The gradients are those of the magnetic state, whose order, uneven filling of the orbitals or slight distortion can give a site a gradient or an asymmetry that the structure's symmetry forbids. Where it makes a site's atoms differ, the largest is given.", "The remaining notes are on the crystal's structure and ground state.", "r²SCAN puts the magnetic metals Cr, Fe and Co too low in energy beside many of their compounds, so one that has been made can seem unstable, most of all where that element is among its competing phases.", "r²SCAN can give a metal moments that are too large, or that the real one lacks, and can choose the wrong order."], "caution": "Some of these results are doubtful; see the notes after them.", "values": {"sites": {"Fe1": {"Vzz_1e21_V_per_m2": -1.18, "asymmetry": 0.0, "Vzz_axis": "along c"}, "Fe2": {"Vzz_1e21_V_per_m2": -1.16, "asymmetry": 0.0, "Vzz_axis": "along c"}, "Rh": {"Vzz_1e21_V_per_m2": -2.38, "asymmetry": 0.16}, "Si": {"Vzz_1e21_V_per_m2": 0.0}}}, "structure": {"cell": {"a": 4.077, "c": 12.659}, "sites": [["Fe", "2a", 0, 0, 0], ["Fe", "4e", 0, 0, 0.2504], ["Rh", "8g", 0, 0.5, 0.1173], ["Si", "2b", 0, 0, 0.5]], "relaxed_in": "r²SCAN", "starting_structure": "a calculated one from the Alexandria database"}, "ground_state": {"method": "r²SCAN", "program": "dft", "energy_above_hull_meV_per_atom": 19, "magnetic_order": "ferromagnetic"}, "notes_on_the_results": {"notes": ["By Löwdin's projections, Fe1's d orbitals hold 6.45 electrons, and dxy + dx²−y² − (dxz + dyz)/2 − dz² is +0.01, with z along the axis of Vzz; Fe2's d orbitals hold 6.44 electrons, and dxy + dx²−y² − (dxz + dyz)/2 − dz² is −0.08, with z along the axis of Vzz. These counts move charge from anions to cations, so they compare only between sites with like neighbours, and to about 0.03 electron. A positive imbalance makes Vzz more positive, but uneven p orbitals, which aren't counted, often outweigh it.", "At Si, Vzz is under 0.005 in size, and is counted as zero.", "At Rh, a coarser mesh of k-points may change the gradient by up to a quarter, or by 0.04 × 10²¹ V/m² where it is small.", "The remaining notes are on the crystal's structure and ground state.", "The ground state leaves out spin–orbit coupling, which is strong on Rh, and can change or remove the moments, and with them the order and any gap."]}, "run_times": {"this_property": ["r²SCAN single point with electric field gradients, 2 runs (8 atoms, spin-polarised): 34 s (1,944 k-points) and 67 s (4,000 k-points) on 16 vCPUs (AMD EPYC).", "r²SCAN single point (8 atoms, 864 k-points, spin-polarised): 63 s on 4 vCPUs (AMD EPYC).", "Together these used 31 vCPU-minutes."]}}